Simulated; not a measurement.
{"formula": "Fr4CdBi2", "space_group": "R-3m", "property": "relaxed structure and formation energy", "method": {"name": "r²SCAN+rVV10", "program": "our DFT code", "known_error": "On compounds with a large volume per atom in our tests, it missed measured formation enthalpies by 0.06 eV per atom and volumes by 1.7% on average."}, "notes": ["A learned potential took the relaxation's first steps, and DFT finished it. No distortion of lower symmetry was looked for, except any that an order of spins or orbitals brings, so the crystal may be unstable against one.", "The values with spin–orbit coupling rest on a further run, with no atom moved. All the others leave it out. In our tests on six compounds, our DFT code and VASP differed by 0.01 eV per atom on average in the coupling's effect on the formation energy.", "The hull is built from a list of measured and predicted phases of these elements, in the same method. Most of those were relaxed by a learned potential and then loosely by DFT, which in a few left the potential's cell as it was.", "A label such as Fr1 counts that element's sites, in the structure's order.", "Our list of phases has no other structure of this formula, so none was compared.", "Nearly all the compounds of Fr from which the hull is built are copies of like elements' compounds, so a missing competing phase is likelier than usual.", "Francium has no stable isotope, so this crystal is radioactive.", "Its two gaps alone don't show whether spin–orbit coupling has inverted the bands.", "Without spin–orbit coupling, the gap in r²SCAN+rVV10 of a compound of Pb, Bi or Po can be far wider than the real one, as it is in PbTe and Bi₂Te₃.", "With spin–orbit coupling a gap in r²SCAN+rVV10 is usually too narrow, unless the bands are inverted, so it needn't be nearer the real one than the gap without."], "caution": "Some of these results are doubtful; see the notes after them.", "structure": {"cell": {"a": 6.665, "c": 31.821}, "sites": [["Fr", "6c", 0, 0, 0.2082], ["Fr", "6c", 0, 0, 0.3747], ["Cd", "3a", 0, 0, 0], ["Bi", "6c", 0, 0, 0.0858]], "relaxed_in": "r²SCAN+rVV10", "before_relaxation": {"source": "a guess, made by putting other elements into another crystal's structure, with its cell estimated from like compounds, by learned potentials and a fit to DFT's volumes", "space_group": "R-3m", "cell": {"a": 6.848, "c": 32.418}, "sites": [["Fr", "6c", 0, 0, 0.2083], ["Fr", "6c", 0, 0, 0.3789], ["Cd", "3a", 0, 0, 0], ["Bi", "6c", 0, 0, 0.0862]]}}, "values": {"formation_energy_eV_per_atom": -0.456, "energy_above_hull_meV_per_atom": 0, "band_gap_eV": 0.35, "gap_is_direct": false, "least_direct_gap_eV": 0.62, "density_g_per_cm3": 5.79, "volume_Å3_per_atom": 58.29, "magnetic_order": "none", "formation_energy_with_spin_orbit_eV_per_atom": -0.467, "band_gap_with_spin_orbit_eV": 0.2, "least_direct_gap_with_spin_orbit_eV": 0.2, "dimensions_of_bonding": 3, "is_polar": false, "nearest_neighbours_Å": {"Cd–Bi": 2.73, "Fr–Bi": 3.89, "Fr–Cd": 4.07}, "neighbours": {"Fr1": "4 Bi (1 at 3.89 and 3 at 4.05 Å) and 6 Fr (3 at 4.67 and 3 at 4.68 Å)", "Fr2": "3 Cd at 4.07 Å, 3 Bi at 4.10 Å and 6 Fr (3 at 4.66 and 3 at 4.68 Å)", "Cd": "2 Bi at 2.73 Å (180° apart) and 6 Fr at 4.07 Å", "Bi": "1 Cd at 2.73 Å and 7 Fr (1 at 3.89, 3 at 4.05 and 3 at 4.10 Å)"}, "lowest_mixture_of_other_formulas": [{"formula": "Fr3Bi", "space_group": "Fm-3m", "share_of_atoms": 0.571, "formation_energy_eV_per_atom": -0.462, "structure_is_by_analogy": true}, {"formula": "FrCdBi", "space_group": "P4/nmm", "share_of_atoms": 0.429, "formation_energy_eV_per_atom": -0.408, "structure_is_by_analogy": true}], "energy_above_that_mixture_meV_per_atom": -17}, "notes_on_the_results": {"notes": ["With a gap as narrow as this crystal's, r²SCAN+rVV10 can put the wrong valley lowest, as it does in Ge.", "The formation energy is relative to bcc Fr (a calculated form, as the solid has never been made), hcp Cd and rhombohedral Bi.", "The relaxed crystal is itself among the listed phases, one built by analogy with a form of Cs₄CdBi₂.", "No moments survive from a start with parallel spins.", "The band gap is indirect, from the zone-boundary point k = (0.5, 0, 0.5) to Γ. The least direct gap lies at Γ. Here k is in the reciprocal axes of the conventional cell."]}, "run_times": {"relaxation_and_ground_state": ["The learned potential PET-MAD, first guess at the structure, which DFT may not use (7 atoms): 14 s on 4 vCPUs (AMD EPYC).", "Our DFT code, r²SCAN+rVV10 single point, 5 runs (7 atoms): from 26 s (32 k-points, light settings) to 1.8 min (36 k-points, spin-polarised) on 4 vCPUs (Intel Xeon), summing to 5.0 min.", "Our DFT code, r²SCAN+rVV10 relaxation (7 atoms, 49 k-points, 9 steps): 4.6 min on 4 vCPUs (Intel Xeon).", "Our DFT code, r²SCAN+rVV10 relaxation (7 atoms, 108 k-points, 2 steps): 28 s on 16 vCPUs (Intel Xeon).", "Our DFT code, r²SCAN+rVV10 single point with band energies, 2 runs (7 atoms, 64 k-points): 54 s (bands at 8 k-points) and 69 s (bands at 36 k-points) on 4 vCPUs (Intel Xeon).", "Our DFT code, r²SCAN+rVV10+SOC single point with band energies, 2 runs (7 atoms, 32 k-points): 83 s (bands at 8 k-points) and 4.9 min (with a search for the band edges over many further k-points) on 16 vCPUs (Intel Xeon).", "Together these used 2.6 vCPU-hours."]}}